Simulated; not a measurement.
{"formula": "AgCuZnSiTe4", "space_group": "I-4", "property": "point defect", "of": {"defect": "P on Si's site"}, "method": {"name": "r²SCAN+rVV10 supercell at one k-point, searched from several starting structures in PBEsol, corrected for its size, and set against HSE06's band edges", "program": "VASP 6.6.1, with our DFT code for the band edges and the permittivity, and pydefect 0.10.1 for the correction", "known_error": "Twenty donors' levels were 0.15 eV from measured ones on average, but the seven deeper than 0.1 eV were 0.4 off and the worst 1.4; formation energies were 0.5 eV off for Schottky and Frenkel pairs, nearly all in halides, and a like calculation of neutral oxygen vacancies was 0.8 eV off."}, "notes": ["Charges from +1 to −1 were calculated, in a supercell of 48 atoms whose images lie 11.3 Å apart. There, at one mean-value k-point, away from Γ, VASP relaxed eleven defect structures with PBEsol, and then, with r²SCAN+rVV10, the best at each charge that the defect held. A relaxation stops, often at its first step in the second functional, once it is predicted to gain under 4 meV more in the first or 8 meV in the second, and that gain is counted. One that runs out of steps may have up to 50 meV left. The size correction (after Kumagai and Oba) uses a static permittivity of 11.1 to 11.9 by axis, from our DFT code's perturbation theory with r²SCAN. That functional gives this crystal a direct gap of only 0.48 eV, so the permittivity is a rough one, from a coarse k-mesh that avoids the points of high symmetry.", "The remaining notes are on the crystal's structure and ground state.", "The ground state's two gaps alone don't show whether spin–orbit coupling has inverted the bands.", "r²SCAN+rVV10 puts Cu's and Ag's filled d levels too high, so such a compound's gap is typically 0.6 to 1.1 eV too narrow, and can close.", "With spin–orbit coupling a gap in r²SCAN+rVV10 is usually too narrow, unless the bands are inverted, so it needn't be nearer the real one than the gap without."], "caution": "Some of these results are doubtful; see the notes after them.", "structure": {"cell": {"a": 6.038, "c": 12.176}, "sites": [["Ag", "2a", 0, 0, 0], ["Cu", "2b", 0, 0, 0.5], ["Zn", "2c", 0, 0.5, 0.25], ["Si", "2d", 0, 0.5, 0.75], ["Te", "8g", 0.228, 0.2461, 0.6266]], "relaxed_in": "r²SCAN+rVV10", "starting_structure": "a calculated one from the Open Quantum Materials Database"}, "values": {"host_band_gap_eV": 0.98, "stable_charges": [1, 0, -1], "transition_levels": [{"charges": "+1/0", "above_valence_band_eV": 0.33, "below_conduction_band_eV": 0.65}, {"charges": "0/-1", "above_valence_band_eV": 0.74, "below_conduction_band_eV": 0.24}], "formation_energy_with_fermi_level_at_valence_band_top_eV": {"+1": 1.11, "0": 1.44, "-1": 2.18}, "formation_energy_with_fermi_level_in_mid_gap_eV": 1.44, "growth_for_these_energies": {"favours_the_defect": "most", "chemical_potentials_from_elements_at_0_K_eV": {"P": -0.32, "Si": -0.23}, "in_equilibrium_with": ["the phases into which the crystal would decompose, in its place", "solid Si₂Te₃ from our own calculations", "solid SiTe₂ (structure by analogy)", "solid Cu₃SiTe₄ from Alexandria", "solid CuSi₂P₃ from Alexandria"]}, "unpaired_electrons": {"+1": 0, "0": 1, "-1": 0}, "capture_of_a_carrier": {"charge_before": 1, "captures": "electron", "zero_phonon_line_eV": 0.65, "relaxation_energy_eV": 0.15, "mean_phonon_energy_meV": 17, "huang_rhys_factor": 8.6, "classical_barrier_to_nonradiative_capture_eV": 0.43, "emission_peak_if_radiative_eV": 0.5, "emission_width_at_300_K_eV": 0.21}}, "ground_state": {"method": "r²SCAN+rVV10", "program": "our DFT code", "energy_above_hull_meV_per_atom": 28, "magnetic_order": "none"}, "notes_on_the_results": {"notes": ["Aligned by the mean electrostatic potential, HSE06's valence-band top lies 0.36 eV below r²SCAN+rVV10's, and its conduction-band bottom 0.16 eV above r²SCAN+rVV10's, whose gap is 0.46 eV with the supercell's settings. These values leave out spin–orbit coupling, which narrows the ground state's gap by 0.17 eV. Unless it is said below, a deep level stays put while those edges move, so its depth changes by that edge's shift.", "At a charge of +1, it has 4 Te at 2.54 to 2.57 Å, where Si had 4 Te at 2.55 Å. At a charge of 0, with one unpaired electron and 68% of the atoms' spin on four Te and one P, it has 4 Te at 2.61 Å, where Si had 4 Te at 2.55 Å. At a charge of −1, it has 4 Te at 2.65 to 2.70 Å, where Si had 4 Te at 2.55 Å.", "These energies put the crystal 28 meV per atom above its competing phases of other formulas, which is within the functional's error, so it is taken as level with them, which narrows the chemical potentials' range or fixes them.", "At a charge of +1 the defect can capture an electron from the conduction-band bottom, which frees 0.65 eV. The atoms then move, by 2.2 amu^½ Å in mass-weighted distance, and give 0.15 eV to phonons, so the emission peaks at 0.50 eV. Of that relaxation, 0.03 eV is the correction for the cell's size, mostly for the ions' polarisation beyond it. The motion and its forces are only those within the cell. By the forces that set off that motion, the phonons' mean energy is 17 meV, and so the Huang–Rhys factor is 8.6. That makes the band 0.12 eV wide at half its height in the cold, and 0.21 eV at 300 K. The two states' parabolas cross 0.43 eV up, which is the classical barrier to capture without light. Any error in HSE06's gap passes into these energies. Stiff modes rule the phonons' mean energy, so the Huang–Rhys factor is a lower bound. In our tests in GaN, this method's emission peaks were 0.15 to 0.9 eV too low.", "Not every starting structure settled in the search for a distortion that traps an electron at a charge of +1, so a lower state at a charge of 0 may have been missed.", "The level (+1/0) lies inside r²SCAN's own valence band, and would leave the gap if it moved with that edge to HSE06's. Only the nearest neighbours are listed, so longer bonds may be left out."]}, "run_times": {"this_property": ["Our DFT code, r²SCAN single point, 2 runs (8 atoms): 7 s (4×4×4 k-mesh) and 31 s (200 k-points) on 4 vCPUs (Intel Xeon).", "Our DFT code, r²SCAN single point with band energies, 3 runs (8 atoms): from 6 s (5×5×5 k-mesh, bands at 3 k-points) to 46 s (5×5×5 k-mesh, bands at 97 k-points) on 4 vCPUs, summing to 63 s.", "Our DFT code, HSE06 single point with band energies (8 atoms, 75 k-points, bands at 2 k-points): 2.1 min on 16 vCPUs (AMD EPYC).", "Our DFT code, HSE06 single point (8 atoms, 75 k-points): 58 s on 16 vCPUs (AMD EPYC).", "Our DFT code, r²SCAN DFPT permittivity and Born charges with their ground state (8 atoms, 4×4×4 k-mesh): 3.7 min on 16 vCPUs (AMD EPYC).", "Our DFT code, r²SCAN DFPT Γ-point phonons with their ground state (8 atoms, 4×4×4 k-mesh): 13 min on 16 vCPUs (AMD EPYC).", "pydefect, finite-size charge corrections, 11 runs: 2 to 3 s each on 4 vCPUs (AMD EPYC), summing to 23 s.", "Its runs, timed or not, include those on the perfect crystal, and any on an element, but not those behind its hull of competing phases."]}}